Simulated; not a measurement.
{"formula": "In2O3", "space_group": "Ia-3", "property": "a dopant's or impurity's charge states, levels and formation energy", "of": {"defect": "Sc on In's site", "site": ["In", "24d", 0.2839, 0, 0.25]}, "series": ["Guests on In's site in In2O3 (Ia-3)", "Sc on In's site in different crystals"], "results": {"r²SCAN": {"method": {"name": "r²SCAN supercell at one k-point, searched from several starting structures in PBEsol, corrected for its size, and set against HSE06's band edges, with the energies of the states that are stable or nearly so from a larger supercell of 160 atoms", "program": "VASP 6.6.1 for the supercells and the alignment of the band edges, and our DFT code for the host's permittivities, gap in HSE06 and competing phases, with our own scripts for the search, the relaxations and the size correction", "known_error": "As it's run here, against 16 measured levels of s and p elements on a site (12 in Si or Ge), this method was 0.09 eV off on average, or 7% of the gap (34% at worst), where guessing mid-gap is 31% off. That passed our mark. It gave no value for 2 more. The tests of the method as it's run here weren't blind: the calculation, and our rules for which values count, were refined after results on those cases had been seen, though nothing was fitted to them. Formation energies were checked only for 8 interstitial 3d metals in Si, and were 0.43 eV (16%) from measured ones on average, and mostly too low.", "formation_energies": "They are VASP's, all raised by 0.01 eV, which is our DFT code's difference from it on single points at a charge of 0, each with its own elements. That is because VASP's PAW files here are lighter."}, "values": {"host_band_gap_in_HSE06_eV": 2.6, "stable_charges": [2, 0], "transition_levels": [{"charges": "+2/0", "above_valence_band_eV": 0.57, "below_conduction_band_eV": 2.04}], "formation_energy_with_fermi_level_at_valence_band_top_eV": {"+2": -0.91, "0": 0.23}, "formation_energy_with_fermi_level_in_mid_gap_eV": 0.23, "growth_for_these_energies": {"favours_the_defect": "most", "chemical_potentials_from_elements_at_0_K_eV": {"Sc": -5.05, "In": -0.02}, "in_equilibrium_with": ["solid Sc₂O₃ from the Materials Project"]}, "further_charges_may_be_stable": true}, "bader_charges": {"method": "Bader's partition of r²SCAN's density in our DFT code, on VASP's structures and spins, in units of e. They are usually much smaller than formal charges.", "by_the_cell's_charge": {"+2": {"guest": 2.09, "nearest_neighbours": [{"element": "O", "count": 6, "mean_charge": -1.12, "in_the_perfect_crystal": -1.3}]}, "0": {"guest": 2.12, "nearest_neighbours": [{"element": "O", "count": 6, "mean_charge": -1.33, "in_the_perfect_crystal": -1.3}]}}}, "second_code": {"method": "Our DFT code repeated the stable states in r²SCAN as single points on VASP's structures and spins, with its own PAW files and its own energies of the elements. It then searched each for a lower electronic state, with the spin free and the atoms held. The structures, the band edges, any change in a larger supercell and any hydrogen-like estimate are taken from the first calculation, so those aren't checked.", "levels_above_valence_band": {"(+2/0)": {"VASP_eV": 0.57, "dft_eV": 0.61, "difference_as_percent_of_the_gap": 1.7}}, "formation_energy_from_the_elements_in_mid_gap": {"VASP_eV": -4.8, "dft_eV": -4.79, "difference_as_percent": 0.3}, "search_by_charge": {"+2": "It found no state more than 0.05 eV lower.", "0": "It found no state more than 0.05 eV lower."}}}, "HSE06": {"method": {"name": "HSE06 supercell at one k-point, with the atoms relaxed from where r²SCAN left them after a search in PBEsol, and corrected for its size, with r²SCAN's changes of energy in a larger supercell of 160 atoms", "program": "Our DFT code, after the semilocal runs in VASP 6.6.1, with our own scripts for the search, the relaxations and the size correction", "known_error": "As it's run here, against 18 measured levels of s and p elements on a site (13 in Si or Ge), this method was 0.08 eV off on average, or 9% of the gap (36% at worst), and mostly too high, where guessing mid-gap is 32% off. That passed our mark. The tests of the method as it's run here weren't blind: the calculation, and our rules for which values count, were refined after results on those cases had been seen, though nothing was fitted to them."}, "values": {"host_band_gap_eV": 2.61, "stable_charges": [2, 0], "transition_levels": [{"charges": "+2/0", "above_valence_band_eV": 0.7, "below_conduction_band_eV": 1.91}], "further_charges_may_be_stable": true}}, "DD-RSH-CAM": {"method": {"name": "DD-RSH-CAM supercell at one k-point, with the atoms relaxed from where r²SCAN left them after a search in PBEsol, and corrected for its size, with r²SCAN's changes of energy in a larger supercell of 160 atoms", "program": "Our DFT code, after the semilocal runs in VASP 6.6.1, with our own scripts for the search, the relaxations and the size correction", "known_error": "As it's run here, against 16 measured levels of s and p elements on a site (13 in Si or Ge), this method was 0.10 eV off on average, or 10% of the gap (42% at worst), and mostly too high, where guessing mid-gap is 31% off. That passed our mark. It gave no value for 2 more. The tests of the method as it's run here weren't blind: the calculation, and our rules for which values count, were refined after results on those cases had been seen, though nothing was fitted to them."}, "values": {"host_band_gap_eV": 3.68, "stable_charges": [2, 0], "transition_levels": [{"charges": "+2/0", "above_valence_band_eV": 1.55, "below_conduction_band_eV": 2.12}], "further_charges_may_be_stable": true}}}, "formation_energy_from_the_elements_in_mid_gap": {"about": "The guest comes from its element at 0 K, and any atom that it replaces returns to its own, so no compound limits their chemical potentials. The Fermi level is in the middle of HSE06's gap, and each method has its own lowest charge there. The elements have r²SCAN's structures and magnetic orders in each method, but for weak moments and moves worth under 0.05 eV, and any change that r²SCAN found in a larger supercell is added in each. Unless it's noted otherwise, the r²SCAN and rev-vdW-DF2 values are VASP's, shifted by our DFT code's difference from it on single points in r²SCAN. The HSE06 value comes from the same code and supercells as its levels, with no dispersion forces. The rev-vdW-DF2 value comes from single points in VASP on r²SCAN's structures and spins, at each charge within 0.5 eV of the lowest in r²SCAN. HSE06's and rev-vdW-DF2's formation energies haven't been checked against measurements. HSE06's value rests on elemental Sc, and a hybrid is poorly suited to a metal with partly filled d bands.", "r²SCAN": {"program": "VASP, shifted towards our DFT code", "charge": 0, "energy_eV": -4.79}, "HSE06": {"program": "our DFT code", "charge": 0, "energy_eV": -5.08, "by_charge_with_fermi_level_at_valence_band_top_eV": {"+2": -6.48, "0": -5.08}}, "rev-vdW-DF2": {"program": "VASP, shifted towards our DFT code", "charge": 0, "energy_eV": -4.88}, "agreement": {"on_the_sign": "they agree", "spread_eV": 0.29, "spread_as_percent_of_the_mean_size": 6}}, "explaining_quantities": {"about": "These are for the first supercell, and the charges that came out stable, except those whose energy is only an estimate. Each functional relaxes from the last one's structure, and stops once it's predicted to gain under 8 meV more (16 in r²SCAN, after its first step), so distances may be a few hundredths of an Å off its own minimum, or still the last one's. One k-point can split bonds that should be equal, by as much as 6% for a soft centre in a narrow gap, and so a splitting of that size doesn't show a real distortion. A guest's move off its site may be false too. Orbitals are Kohn–Sham ones at the supercell's one k-point, which misses the band edges, and count from that functional's own valence-band top with no correction for the cell's charge, so they aren't transition levels. The nearest atoms needn't all be bonded.", "host_band_edges_on_r²SCAN's_structure_with_the_mean_potentials_aligned": {"r²SCAN": {"valence_band_top_eV": 0.0, "conduction_band_bottom_eV": 1.66}, "HSE06": {"valence_band_top_eV": -0.75, "conduction_band_bottom_eV": 1.85}}, "host_static_permittivity_in_r²SCAN_principal_values": [10.5, 10.5, 10.5], "r²SCAN": {"moments_and_shares": "within VASP's atomic spheres", "nearest_atoms_of_the_replaced_atom_Å": {"O": [2.14, 2.14, 2.21, 2.21, 2.23, 2.23]}, "by_charge": {"+2": {"nearest_atoms_Å": {"O": [2.08, 2.08, 2.1, 2.1, 2.11, 2.11]}, "guest_off_its_site_Å": 0.21, "largest_move_of_a_host_atom_Å": 0.75, "the_cell's_moment_μB": 0, "highest_filled_orbital": {"eV": -0.07, "percent_on_the_guest": 0}, "lowest_empty_orbital": {"eV": 2.41, "percent_on_the_guest": 0}}, "0": {"nearest_atoms_Å": {"O": [2.09, 2.09, 2.14, 2.14, 2.2, 2.2]}, "guest_off_its_site_Å": 0.0, "largest_move_of_a_host_atom_Å": 0.07, "the_cell's_moment_μB": 0, "highest_filled_orbital": {"eV": -0.03, "percent_on_the_guest": 0}, "lowest_empty_orbital": {"eV": 2.64, "percent_on_the_guest": 0}}}}, "HSE06": {"moments_and_shares": "Hirshfeld's and Voronoi's, in our DFT code", "nearest_atoms_of_the_replaced_atom_Å": {"O": [2.14, 2.14, 2.2, 2.21, 2.22, 2.23]}, "by_charge": {"+2": {"nearest_atoms_Å": {"O": [2.08, 2.08, 2.11, 2.11]}, "guest_off_its_site_Å": 0.22, "largest_move_of_a_host_atom_Å": 0.77, "the_cell's_moment_μB": 0, "highest_filled_orbital": {"eV": -0.07, "percent_on_the_guest": 0}, "lowest_empty_orbital": {"eV": 3.41, "percent_on_the_guest": 0}}, "0": {"no_atom_moved_in_this_functional": true, "nearest_atoms_Å": {"O": [2.09, 2.09, 2.14, 2.14, 2.2, 2.2]}, "guest_off_its_site_Å": 0.0, "largest_move_of_a_host_atom_Å": 0.07, "the_cell's_moment_μB": 0, "highest_filled_orbital": {"eV": -0.03, "percent_on_the_guest": 0}, "lowest_empty_orbital": {"eV": 3.59, "percent_on_the_guest": 0}}}}, "DD-RSH-CAM": {"moments_and_shares": "Hirshfeld's and Voronoi's, in our DFT code", "nearest_atoms_of_the_replaced_atom_Å": {"O": [2.14, 2.14, 2.21, 2.21, 2.22, 2.22]}, "by_charge": {"+2": {"nearest_atoms_Å": {"O": [2.08, 2.08, 2.12, 2.12]}, "guest_off_its_site_Å": 0.22, "largest_move_of_a_host_atom_Å": 0.78, "the_cell's_moment_μB": 0, "highest_filled_orbital": {"eV": -0.07, "percent_on_the_guest": 0}, "lowest_empty_orbital": {"eV": 4.53, "percent_on_the_guest": 0}}, "0": {"no_atom_moved_in_this_functional": true, "nearest_atoms_Å": {"O": [2.09, 2.1, 2.14, 2.14, 2.19, 2.19]}, "guest_off_its_site_Å": 0.0, "largest_move_of_a_host_atom_Å": 0.07, "the_cell's_moment_μB": 0, "highest_filled_orbital": {"eV": -0.03, "percent_on_the_guest": 0}, "lowest_empty_orbital": {"eV": 4.69, "percent_on_the_guest": 0}}}}}, "structure": {"host": {"relaxed_in": "r²SCAN", "relaxed_by": "our DFT code", "cell": {"a": 10.157}, "sites": [["In", "8a", 0, 0, 0], ["In", "24d", 0.2839, 0, 0.25], ["O", "48e", 0.0954, 0.1401, 0.6322]], "starting_structure": "a measured one from the Crystallography Open Database"}, "defect_in_r²SCAN": {"supercell_vectors_Å": [[0.0, 0.0, -10.157], [0.0, 10.157, 0.0], [10.157, 0.0, 0.0]], "the_16_nearest_atoms_from_the_guest_by_charge_Å": {"+2": [["O", 0.88, -1.44, -1.22], ["O", 0.89, 1.44, 1.22], ["O", 0.54, -1.31, 1.55], ["O", 0.54, 1.31, -1.55], ["O", -1.96, -0.52, -0.56], ["O", -1.97, 0.52, 0.56], ["In", 1.97, 0.0, 2.56], ["In", 1.98, 0.0, -2.57], ["In", 1.96, -2.56, 0.33], ["In", 1.97, 2.56, -0.34], ["In", -0.49, 2.27, 2.64], ["In", -0.49, -2.28, -2.64], ["O", 3.28, -0.96, 1.1], ["O", 3.28, 0.96, -1.11], ["In", -0.55, -2.88, 2.55], ["In", -0.55, 2.88, -2.55]], "0": [["O", -1.52, -0.93, -1.09], ["O", -1.52, 0.94, 1.09], ["O", 0.73, -1.31, 1.53], ["O", 0.73, 1.31, -1.53], ["O", 1.21, -1.41, -1.19], ["O", 1.21, 1.41, 1.19], ["In", 2.18, 0.0, 2.53], ["In", 2.18, 0.0, -2.53], ["In", -0.34, 2.19, 2.53], ["In", -0.34, -2.19, -2.53], ["In", 2.18, -2.53, 0.33], ["In", 2.19, 2.54, -0.33], ["O", 3.53, -0.97, 1.11], ["O", 3.53, 0.97, -1.11], ["In", -2.88, 0.0, -2.53], ["In", -2.88, 0.0, 2.53]]}}}, "notes": {"on all the methods": ["Charges from +2 to −2 were calculated, in a supercell of 80 atoms whose images lie 10.2 Å apart. There, at one mean-value k-point, away from Γ, VASP relaxed 61 defect structures with PBEsol, and then, with r²SCAN, the best at each charge that the defect held. A relaxation stops, often at its first step in the second functional, once it is predicted to gain under 4 meV more in the first or 8 meV in the second (16 after its first step), and that gain is counted. One that runs out of steps may have up to 50 meV left. The size correction (after Kumagai and Oba) uses a static permittivity of 10.5. Of the structures in PBEsol, 16 began from random distortions on the reported site, at charges of +2 and 0, and eleven of these came to no usable end. Where PBEsol left other forms near the best there, the lowest few were relaxed in r²SCAN too. That stage found no clearly lower state that is counted. Each of two sites of In had its own search through the charges. The numbers here are for the site In2, on which the defect costs least in r²SCAN, to within 0.1 eV, in mid-gap.", "The levels on the other site are only for information, and are from r²SCAN's energies in the first supercell, counted from HSE06's valence-band top. On In1 it costs 0.05 eV more in mid-gap, and has (+1/0) at 0.35 eV.", "The search didn't go past a charge of +2, at which two O are bonded to each other. Such a state can often take a further hole, so a higher charge may be stable.", "An electron that might trap itself beside it wasn't sought.", "This Sc has no valence electron left to give once the defect's charge is 0, so at +2 the further holes are on the host's atoms.", "Only the nearest neighbours are listed, so longer bonds may be left out.", "An element's sites are numbered in the order in which the structure lists them.", "Every value leaves out spin–orbit coupling, which in r²SCAN hardly changes the host's gap.", "The host was relaxed with its symmetry kept. On a coarser k-mesh that both codes took, VASP's gap with the supercell's PAW files differs from our DFT code's in HSE06 by +0.003 eV (+0.1%), and in DD-RSH-CAM by −0.003 eV (−0.1%).", "DD-RSH-CAM's share of exact exchange comes from the electronic permittivity in r²SCAN, and wasn't made self-consistent. Fitted to the screening in the random-phase approximation on r²SCAN's bands, its inverse range is 1.40 Å⁻¹.", "The search can still miss a lower structure. In 91 settled defects of a random sample, twelve further random starting structures at each charge that they held lowered the least energy at some Fermi level by over 0.1 eV in 11, in r²SCAN's first supercell. The median of those falls was 0.4 eV (17% of the gap), and the largest 1.9 eV. Counting unstable charges too, 27 of 424 states fell by over 0.1 eV. This record's values include no such further random structures.", "To scale any error here, 0.1 eV is 3.8% of this crystal's gap in HSE06. The tests and other runs of ours that the methods' notes cite mostly used earlier builds of the programs."], "on r²SCAN": ["Aligned by the mean electrostatic potential, HSE06's valence-band top lies 0.75 eV below r²SCAN's, and its conduction-band bottom 0.19 eV above r²SCAN's, whose gap is 1.66 eV with the supercell's settings. Unless it is said below, a deep level stays put while those edges move, so its depth changes by that edge's shift.", "With r²SCAN, VASP also relaxed the states that are stable or nearly so in a larger supercell, of 160 atoms whose images lie 14.4 Å apart, and corrected them likewise. That changed their energies by +0.02 eV at +2, +0.01 eV at +1 with the hole trapped and 0.00 eV at 0. The results include those changes, while the structures and the relaxation that follows a capture are the first cell's. Any other charge takes the change of the nearest one that was repeated without a trapped carrier. Counting from the valence-band top, the first cell alone gave (+2/0) at 0.58 eV.", "The level (+2/0) takes more than one electron at once (negative U), and there the charge +1 lies 0.15 eV higher with its hole self-trapped (and its self-interaction taken out).", "At a charge of 0, it has 6 O at 2.09 to 2.20 Å, where In had 6 O at 2.14 to 2.23 Å. At a charge of +2, it has 6 O at 2.08 to 2.11 Å, where In had 6 O at 2.14 to 2.23 Å, and 2 O atoms have moved 0.7 Å off their sites, and two O have formed a bond of 1.53 Å.", "The following capture's numbers are only for information, and aren't settled, since one of its two states is never stable. At a charge of +1 the defect can capture an electron from the conduction-band bottom, which frees 2.18 eV. The atoms then move, by 2.1 amu^½ Å in mass-weighted distance, and give 0.84 eV to phonons, so the emission peaks at 1.34 eV. Of that relaxation, 0.25 eV is the correction for the cell's size, mostly for the ions' polarisation beyond it. The motion and its forces are only those within the cell. By the forces that set off that motion, the phonons' mean energy is 47 meV, and so the Huang–Rhys factor is 18. That makes the band 0.47 eV wide at half its height in the cold, and 0.55 eV at 300 K. The two states' parabolas cross 0.54 eV up, which is the classical barrier to capture without light. Any error in HSE06's gap passes into these energies. This capture is at the level (+1/0), 0.42 eV above the valence-band top and 2.18 eV below the conduction-band bottom. That isn't among the levels above, since the state at a charge of +1 misses being stable by 0.15 eV where it comes nearest. In that state the hole traps itself. 52% of its orbital is on one O, with 18% on another O nearby. The first O's bond to Sc, of 2.09 Å, lengthens by 0.02 Å, and its 3 bonds to In, of 2.19 to 2.25 Å, lengthen by between 0.06 and 0.26 Å. The O moves 0.19 Å relative to those neighbours.", "Where Sc has a partly filled d or f shell, its levels are less sure, since r²SCAN misplaces such a shell.", "With the Fermi level at the valence-band top, the formation energy is −0.19 eV at a charge of +1. By these runs that charge is never stable.", "O₂ is taken as no richer than at 1000 K and 1 bar, and all else is at 0 K. With the Fermi level less than 0.45 eV above the valence-band top its energy is below zero, so it would form until it had pushed the Fermi level back.", "The level (+2/0) lies inside r²SCAN's own valence band, and would leave the gap if it moved with that edge to HSE06's. By this method, but for the move of the valence-band top to HSE06's, the last hole at a charge of +2 is bound hardly more deeply, if at all, than one that traps itself in the perfect crystal, which gains 0.34 eV with its self-interaction avoided. So it may belong or pass to the host, and that charge may not be stable. HSE06 often makes so wide a gap too narrow, by a few tenths of an eV or, in the widest, by over 2 eV, so levels may lie further from one edge or both than is given, and one just inside the true gap may be missed. The edges' error also passes into the formation energies of charged states, and of those with a shallow or localised carrier.", "At a charge of +2, some of the holes are in a bond between the host's own O atoms. In r²SCAN the lowest such bond that we found in the perfect crystal, calculated likewise, has its own level (+2/0) 0.33 eV above the valence-band top. To move two of the defect's holes into one far away would cost 0.49 eV at +2.", "The chemical potentials rest on energies at 0 K in r²SCAN, by our DFT code, of the elements, the host and any competing phases, each relaxed within its symmetry and searched for lower magnetic states in small cells. Those phases were picked from lists of known and predicted crystals by earlier calculations and learned potentials' estimates, so one may have been missed. Unmeasured cells that seem to be only the host with a little of the guest weren't counted.", "The formation energy depends only on the difference between the two chemical potentials, and other pairs may give the same."], "on HSE06": ["Our DFT code then relaxed the perfect cell and three of the defect's structures in HSE06, on the same lattice. The perfect cell's atoms hardly moved. The valence-band top and the gap of 2.61 eV are HSE06's by our DFT code for the crystal's own cell, whose atoms were relaxed likewise, but on a k-mesh and with its symmetry kept. That hardly changed the gap.", "At each structure's end our DFT code searched for a lower electronic state, with the net spin free. The atoms were held in that search, so it can miss a state that is lower only once they have moved. For the states that count it found none more than 0.03 eV lower.", "With r²SCAN, VASP also relaxed the states that are stable or nearly so in a larger supercell, of 160 atoms whose images lie 14.4 Å apart, and corrected them likewise. That changed their energies by +0.02 eV at +2, +0.01 eV at +1 and 0.00 eV at 0. HSE06 wasn't run in that cell, and its energies at those charges are given the same changes. Any other charge takes the change of the nearest one that was repeated without a trapped carrier. Where its own hole is spread and not trapped, that state takes the change of the one without it.", "As the Fermi level rises through the gap, the defect's charge goes from +2 to 0. (+2/0) lies 0.70 eV above the valence-band top and 1.91 eV below the conduction-band bottom. It takes more than one electron at once (negative U), and there the charge +1 lies 0.44 eV higher. No negative state was found to be stable in the gap.", "Counting from the valence-band top, the study from r²SCAN's energies, in the same gap, has (+2/0) at 0.57 eV.", "At a charge of 0, it has 6 O at 2.09 to 2.20 Å, where In had 6 O at 2.14 to 2.23 Å.", "The defect's own relaxation in HSE06 gained 0.06 eV at +2, 0.04 eV at +1 and 0.00 eV at 0.", "The following capture's numbers are only for information, and aren't settled, since one of its two states isn't counted as stable. At a charge of +2 the defect can capture an electron from the conduction-band bottom, which frees 1.46 eV. Its luminescence isn't settled, since with the atoms held the charge of +1 didn't stay on the defect, so these numbers are only for information. Of that relaxation, 0.21 eV is the correction for the cell's size, mostly for the ions' polarisation beyond it. The motion and its forces are only those within the cell. By the forces that set off that motion, the phonons' mean energy is 3 meV, and so the Huang–Rhys factor is 578. The two states' parabolas cross 0.03 eV up, which is the classical barrier to capture without light. Any error in HSE06's gap passes into these energies. This capture is at the level (+2/+1), 1.14 eV above the valence-band top and 1.46 eV below the conduction-band bottom. That isn't among the levels above, since the state at a charge of +1 misses being stable by 0.44 eV where it comes nearest. In that state, with one unpaired electron and 66% of the atoms' spin on one O, it has 6 O at 2.08 to 2.15 Å, where In had 6 O at 2.14 to 2.23 Å.", "Where Sc has a partly filled d or f shell, its levels are less sure, since its starting structures and spins come from semilocal functionals, and a hybrid too can misplace such a shell.", "In the study in r²SCAN, but for the move of the valence-band top to HSE06's, the last hole at a charge of +2 is bound hardly more deeply, if at all, than one that traps itself in the perfect crystal, which gains 0.34 eV with its self-interaction avoided. So it may belong or pass to the host, and that charge may not be stable. HSE06 often makes so wide a gap too narrow, by a few tenths of an eV or, in the widest, by over 2 eV, so levels may lie further from one edge or both than is given, and one just inside the true gap may be missed.", "At a charge of +2, some of the holes are in a bond between the host's own O atoms. In HSE06 the lowest such bond that we found in the perfect crystal, calculated likewise, has its own level (+2/0) 0.43 eV above the valence-band top. To move two of the defect's holes into one far away would cost 0.54 eV at +2."], "on DD-RSH-CAM": ["Our DFT code then relaxed the perfect cell and three of the defect's structures in DD-RSH-CAM, on the same lattice. The perfect cell's atoms moved by up to 0.01 Å, which gained 0.03 eV, and the defect's structures were given the same moves beforehand. The valence-band top and the gap of 3.68 eV are DD-RSH-CAM's by our DFT code for the crystal's own cell, whose atoms were relaxed likewise, but on a k-mesh and with its symmetry kept. That hardly changed the gap. DD-RSH-CAM's share of exact exchange falls from 100% at short range to 23% at long range, which is the inverse of the crystal's electronic permittivity, and is half way between at 0.3 Å.", "At each structure's end our DFT code searched for a lower electronic state, with the net spin free. The atoms were held in that search, so it can miss a state that is lower only once they have moved. For the states that count it found none more than 0.03 eV lower.", "With r²SCAN, VASP also relaxed the states that are stable or nearly so in a larger supercell, of 160 atoms whose images lie 14.4 Å apart, and corrected them likewise. That changed their energies by +0.02 eV at +2, +0.01 eV at +1 and 0.00 eV at 0. DD-RSH-CAM wasn't run in that cell, and its energies at those charges are given the same changes. Any other charge takes the change of the nearest one that was repeated without a trapped carrier. Where its own hole is spread and not trapped, that state takes the change of the one without it.", "As the Fermi level rises through the gap, the defect's charge goes from +2 to 0. (+2/0) lies 1.55 eV above the valence-band top and 2.12 eV below the conduction-band bottom. It takes more than one electron at once (negative U), and there the charge +1 lies 0.28 eV higher. No negative state was found to be stable in the gap.", "Counting from the valence-band top, the study from r²SCAN's energies, in HSE06's gap of 2.6 eV, has (+2/0) at 0.57 eV. That puts (+2/0) 2.03 eV below HSE06's conduction-band bottom.", "At a charge of 0, it has 6 O at 2.09 to 2.19 Å, where In had 6 O at 2.14 to 2.22 Å.", "The defect's own relaxation in DD-RSH-CAM gained 0.12 eV at +2, 0.14 eV at +1 and 0.00 eV at 0.", "The following capture's numbers are only for information, and aren't settled, since one of its two states isn't counted as stable. At a charge of +1 the defect can capture a hole from the valence-band top, which frees 1.84 eV. The atoms then move, by 4.7 amu^½ Å in mass-weighted distance, and give 3.33 eV to phonons, which is more than that, so it gives off no light. Of that relaxation, 0.14 eV is the correction for the cell's size, mostly for the ions' polarisation beyond it. The motion and its forces are only those within the cell. By the forces that set off that motion, the phonons' mean energy is 8 meV, and so the Huang–Rhys factor is 411. The two states' parabolas cross 0.17 eV up, which is the classical barrier to capture without light. Any error in DD-RSH-CAM's gap passes into these energies. This capture is at the level (+2/+1), 1.84 eV above the valence-band top and 1.84 eV below the conduction-band bottom. That isn't among the levels above, since the state at a charge of +1 misses being stable by 0.28 eV where it comes nearest.", "Where Sc has a partly filled d or f shell, its levels are less sure, since its starting structures and spins come from semilocal functionals, and a hybrid too can misplace such a shell.", "In the study in r²SCAN, but for the move of the valence-band top to HSE06's, the last hole at a charge of +2 is bound hardly more deeply, if at all, than one that traps itself in the perfect crystal, which gains 0.34 eV with its self-interaction avoided. So it may belong or pass to the host, and that charge may not be stable. In our tests on oxides of Zn, Cd or main-group metals, DD-RSH-CAM's gap was usually wider than the measured one, in nine of them by 0.7 eV on average. So this gap may be too wide, and levels may lie nearer one edge or both than is given.", "At a charge of +2, some of the holes are in a bond between the host's own O atoms. In DD-RSH-CAM the lowest such bond that we found in the perfect crystal, calculated likewise, has its own level (+2/0) 1.29 eV above the valence-band top. To move two of the defect's holes into one far away would cost 0.53 eV at +2."]}, "run_times": ["HSE06 single point, with a search for lower states, in our DFT code, 2 runs (80 atoms): 14 to 19 s each on one H100.", "HSE06 relaxation, with a search for lower states, in our DFT code (80 atoms): 13 s on one H200.", "HSE06 band edges of the host in our DFT code (40 atoms): 54 s on 16 vCPUs (AMD EPYC).", "HSE06 relaxation of the host's own cell in our DFT code (40 atoms): 105 s on 8 vCPUs (AMD EPYC).", "HSE06 band edges of the host in our DFT code (40 atoms): 225 s on 8 vCPUs (Intel Xeon).", "HSE06 relaxation, with a search for lower states, in our DFT code, 3 runs (80 atoms): 16 to 28 s each on one H100.", "DD-RSH-CAM single point, with a search for lower states, in our DFT code (80 atoms): 454 s on 8 vCPUs (AMD EPYC).", "DD-RSH-CAM relaxation, with a search for lower states, in our DFT code (80 atoms): 398 s on 8 vCPUs (AMD EPYC).", "DD-RSH-CAM band edges of the host in our DFT code (40 atoms): 102 s on 16 vCPUs (AMD EPYC).", "DD-RSH-CAM relaxation of the host's own cell in our DFT code (40 atoms): 226 s on 8 vCPUs (Intel Xeon).", "DD-RSH-CAM band edges of the host in our DFT code (40 atoms): 318 s on 8 vCPUs (AMD EPYC).", "DD-RSH-CAM relaxation, with a search for lower states, in our DFT code (80 atoms): 28 s on one H200.", "DD-RSH-CAM relaxation, with a search for lower states, in our DFT code, 2 runs (80 atoms): 27 to 54 s each on one H100.", "HSE06 relaxation, with a search for lower states, in our DFT code (80 atoms): 1,127 s on 8 vCPUs (Intel Xeon).", "DD-RSH-CAM single point, with a search for lower states, in our DFT code (80 atoms): 23 s on one H100.", "HSE06 single point of a reference in our DFT code, 2 runs (1 to 2 atoms): 26 to 34 s each on 8 vCPUs (AMD EPYC).", "r²SCAN single point, with a search for lower states, in our DFT code, 3 runs (80 atoms): 42 to 84 s each on 8 vCPUs (AMD EPYC).", "r²SCAN single point of a reference in our DFT code, 2 runs (1 to 2 atoms): 4 to 11 s each on 8 vCPUs (AMD EPYC)."]}